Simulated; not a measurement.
{"formula": "Ca2Pt3Si", "space_group": "P6_3/mmc", "property": "plasma frequency and Fermi velocity", "method": {"name": "r²SCAN", "program": "The DFT code and BoltzTraP2 26.3.1", "known_error": "In our tests on 28 metals, its plasma frequencies missed the measured ones by 13% in the median and were mostly too high, most of all in the magnets Fe and FeSn, at 1.7 and 2.6 times the measured."}, "notes": ["BoltzTraP2 interpolated the bands from 3536 irreducible k-points. The sums over the Fermi surface are at 300 K, without spin–orbit coupling. The plasma frequency is Drude's, unscreened. All electrons are taken to have one mean free path λ, which isn't calculated. Correlations that make electrons heavier are left out."], "caution": "The crystal's structure or ground state is in some doubt; see the notes after the results.", "structure": {"cell": {"a": 5.534, "c": 8.095}, "sites": [["Ca", "4f", "1/3", "2/3", 0.0637], ["Pt", "6h", 0.8327, 0.6654, 0.25], ["Si", "2a", 0, 0, 0]], "relaxed_in": "r²SCAN", "starting_structure": "a calculated one from the Alexandria database"}, "values": {"plasma_frequency_eV": 3.59, "rms_fermi_velocity_1e5_m_per_s": 4.2, "resistivity_times_mean_free_path_1e-16_ohm_m2": 18.2, "lowest_plasma_frequency_eV": 2.48, "highest_plasma_frequency_eV": 5.14, "resistivity_times_mean_free_path_along_best_axis_1e-16_ohm_m2": 9.04, "resistivity_times_mean_free_path_along_worst_axis_1e-16_ohm_m2": 37.0}, "ground_state": {"method": "r²SCAN", "program": "dft", "energy_above_hull_meV_per_atom": 40, "magnetic_order": "none"}, "notes_on_the_results": {"notes": ["The plasma frequency is 2.48 eV in the ab plane and 5.14 along c, with a root mean square of 3.59. On their own k-mesh, these sums have 0.50 states per eV and atom at the Fermi level.", "The resistivity times λ is 37.0 × 10⁻¹⁶ Ω m² in the ab plane and 9.04 along c, with a harmonic mean of 18.2.", "The remaining notes are on the crystal's structure and ground state.", "Another structure of this formula, one from OQMD in space group R-3m, lies 35 meV per atom below the crystal."]}, "run_times": {"this_property": ["r²SCAN single point with band energies (12 atoms, 245 k-points, bands at 48 k-points): 33 s on 4 vCPUs (Intel Xeon).", "r²SCAN single point with band energies, 14 runs (12 atoms, 245 k-points): from 10 s (bands at 231 k-points) to 56 s (bands at 320 k-points) on 16 vCPUs (Intel Xeon), summing to 6.3 min.", "BoltzTraP2, band interpolation and Boltzmann transport, 5 runs (12 atoms, 6 bands): from 4 s (48 irreducible k-points) to 16 s (1,296 irreducible k-points) on 4 vCPUs (Intel Xeon), summing to 37 s.", "BoltzTraP2, band interpolation and Boltzmann transport (12 atoms, 6 bands, 3,536 irreducible k-points): 63 s on 32 vCPUs (AMD EPYC).", "Together these used 2.3 vCPU-hours."]}}